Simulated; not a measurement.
{"formula": "Mg2ZrFeRh4", "space_group": "P4/mmm", "property": "magnetic moments under pressure", "method": {"name": "r²SCAN, from cells of slightly less and more volume with the shape and atoms relaxed, at 0 K", "program": "dft", "known_error": "In our tests of r²SCAN on three strongly magnetic metals, the net moment's fall with pressure was within 12% of the measured one in two of them, but three times too small in YFe₂, and in 29 crystals whose d ln m/d ln V was 1 or more, another meta-GGA found no magnetic order in half, and typically differed by a factor of two in the rest."}, "notes": ["The remaining notes are on the crystal's structure and ground state.", "r²SCAN puts the magnetic metals Cr, Fe and Co too low in energy beside many of their compounds, so one that has been made can seem unstable, most of all where that element is among its competing phases.", "r²SCAN can give a metal moments that are too large, or that the real one lacks, and can choose the wrong order."], "values": {"log_moment_slope_with_log_volume": 0.44, "hydrostatic_bulk_modulus_GPa": 166}, "structure": {"cell": {"a": 4.382, "c": 6.237}, "sites": [["Mg", "1a", 0, 0, 0], ["Mg", "1d", 0.5, 0.5, 0.5], ["Zr", "1b", 0, 0, 0.5], ["Fe", "1c", 0.5, 0.5, 0], ["Rh", "4i", 0, 0.5, 0.2384]], "relaxed_in": "r²SCAN", "starting_structure": "a calculated one from the Open Quantum Materials Database"}, "ground_state": {"method": "r²SCAN", "program": "dft", "energy_above_hull_meV_per_atom": 14, "magnetic_order": "ferromagnetic"}, "notes_on_the_results": {"notes": ["With 2% less and more volume (steps of 0.02 in ln V), and the shape and atoms relaxed, in the same magnetic order, the pressure changes by +3.47 and −3.17 GPa, which is a bulk modulus of 166 GPa. Each 1% of volume changes a by 0.34% and c by 0.32%.", "The integral of the spin density's size, which is 0.70 μB per atom, changes by −0.89% when squeezed and by +0.89% when stretched, so d ln m/d ln V is 0.44. The net moment changes by −0.010 and +0.011 μB per formula unit."]}, "run_times": {"this_property": ["r²SCAN relaxation in a fixed cell, 7 runs (8 atoms, 720 k-points, spin-polarised): from 11 s (1 step) to 20 s (3 steps) on 16 vCPUs (AMD EPYC), summing to 1.7 min."]}}